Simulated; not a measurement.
{"formula": "Eu3O4Br", "space_group": "Cmcm", "property": "Mössbauer parameters", "of": {"nucleus": "151Eu"}, "method": {"name": "r²SCAN", "program": "dft", "known_error": "In our tests its isomer shifts missed 26 measured ones by 1.3 mm/s on average, of a range of 14."}, "notes": ["The parameters are for atoms at rest. Velocities are for the γ ray of 21.54 keV. The coupling is eQVzz, for the ground level's tabulated quadrupole moment Q of +903 mb (Stone, IAEA, INDC(NDS)-0833, 2021). A site's number counts its element's sites in the structure's order.", "The isomer shift is against EuF₃, from the density at the nucleus by a straight line that is fitted to the measured shifts of 26 sites. It spreads the shifts of Eu(II) about half as widely again as they are measured. For Eu(III) it has held only in oxides and a fluoride. Beside Cl and Br, r²SCAN left that ion partly divalent, and its shift 4 mm/s too low. We haven't compared this nucleus's calculated couplings with measured ones.", "Spin–orbit coupling is left out, which can move the gradients at and beside Eu. In our tests it moved some heavy elements' by next to nothing, and Bi's in Bi₂Se₃ by over half.", "The gradients are those of the magnetic state, whose order, uneven filling of the orbitals or slight distortion can give a site a gradient or an asymmetry that the structure's symmetry forbids.", "The line was fitted to shifts from −13.6 to +0.8 mm/s, so one outside that range may be further off.", "The remaining notes are on the crystal's structure and ground state.", "r²SCAN puts Eu's filled 4f levels too high, which narrows the gap of a compound of divalent Eu or closes it, and its volume can be 5% too small. It also binds trivalent Eu too weakly, by about 0.6 eV for each Eu atom beyond its usual error, in our test against measurement.", "Beside the open 4f shell of trivalent Ce, Eu or Yb, the gap in r²SCAN usually opens at the 4f levels, and was 4 to 8 times too narrow in our tests on five oxides.", "r²SCAN can choose the wrong magnetic order, or give one to a crystal that really has none."], "caution": "The crystal's structure or ground state is in some doubt; see the notes after the results.", "structure": {"cell": {"a": 4.125, "b": 12.085, "c": 11.771}, "sites": [["Eu", "4c", 0, 0.3774, 0.25], ["Eu", "8f", 0, 0.322, 0.6001], ["O", "4c", 0, 0.5646, 0.25], ["O", "4c", 0, 0.8017, 0.25], ["O", "8f", 0, 0.2674, 0.0886], ["Br", "4a", 0, 0, 0]], "relaxed_in": "r²SCAN", "starting_structure": "a calculated one from the Materials Project"}, "values": {"sites": {"Eu1": {"isomer_shift_mm_per_s": 1.6, "quadrupole_coupling_mm_per_s": null}, "Eu2": {"isomer_shift_mm_per_s": 1.3, "quadrupole_coupling_mm_per_s": null}}, "mean_isomer_shift_mm_per_s": 1.4}, "ground_state": {"method": "r²SCAN", "program": "dft", "energy_above_hull_meV_per_atom": 8, "magnetic_order": "ferromagnetic", "kind_of_order_is_decided_in_this_method": false}, "notes_on_the_results": {"notes": ["At Eu1 the calculation gives a quadrupole coupling eQVzz of +18.58 mm/s, from Vzz = +14.8 along c and η = 0.83, with Vzz in 10²¹ V/m².", "At Eu2 the calculation gives a quadrupole coupling eQVzz of ±17.91 mm/s, from Vzz = ±14.3 and η = 0.97, with Vzz in 10²¹ V/m².", "No quadrupole coupling is given as a value, since the f shell isn't half full, and this calculation can't be relied on for which of its orbitals are filled.", "No hyperfine field is given, since in our tests at Eu and Gd its contact part was 3 to 8 times the whole measured field.", "The remaining notes are on the crystal's structure and ground state.", "Its Eu has a moment of about 6 μB, which marks it as trivalent, or nearly so. The real trivalent ion has no moment in its ground state, since its orbital moment, which is left out here, cancels its spin. r²SCAN also puts its one empty majority-spin 4f level at or just above the Fermi level, which closes any real gap or makes it far too narrow.", "The magnetic order is undecided, since the lowest states are too close to rank with confidence."]}, "run_times": {"this_property": ["r²SCAN single point with electric field gradients, 2 runs (16 atoms, spin-polarised): 69 s (288 k-points) and 2.3 min (640 k-points) on 16 vCPUs (AMD EPYC)."]}}